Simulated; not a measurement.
{"what": "the O 1s, Hf 4f and In 3d XPS lines at a defect", "defect": "a vacancy of O", "passivant": "2 H", "place": "0.0 Å into the amorphous HfO₂ from interface 1, amorphous In₂O₃ under amorphous HfO₂", "stack": "amorphous HfO₂ on amorphous In₂O₃", "series": ["XPS lines: the passivants of one O vacancy (at O113, a vacancy of O) in a stack of amorphous HfO₂ on amorphous In₂O₃, by the passivant"], "model": "The clean cell has 250 atoms and is 11.0 × 11.0 Å in the plane. It repeats 14 Å of amorphous In₂O₃ and 12 Å of amorphous HfO₂, with no vacuum. The periodic stack has 14 Å of amorphous In₂O₃ and 12 Å of amorphous HfO₂, with two abrupt interfaces and no hydrogen. Both glasses were melted and quenched together, with walls to keep their cations from mixing, on the learned potential NEP89, and then annealed on the learned potential PET-MAD, while a restraint kept the layers from polarising along the normal. This one was chosen from 8 that r²SCAN relaxed, by their energies, gaps, built-in fields and odd coordinations. r²SCAN aged it by keeping whichever of 420 local disturbances lowered it without ordering the glass further, and relaxed its atoms and its period at a fixed area. It is one model of many possible local structures.", "method": "XPS binding energies by ΔSCF in VASP 6.6.1, with plane waves to 420 eV and PAW potentials, in the screened hybrid HSE06, the meta-GGA r²SCAN and the GGA PBEsol, each self-consistent. A binding energy is the total energy with one core electron taken from one atom, less the ground state's, with the atoms held. The valence electrons relax about the hole. The hole is spherical and has no spin, and the other core electrons are frozen, so there are no multiplets, spin–orbit splittings, satellites or widths. The structures were relaxed beforehand in our DFT code's HSE06. The runs have the one k-point (¼, ¼, ¼). The electron leaves the cell, and the hole's periodic images are removed by this study's own solution of Komsa and Pasquarello's model, with the layers' calculated optical permittivities. That leaves a lone hole at its nearest interface, with the thick layer on each side going on for ever, and with any layer of under 8.5 Å between them as it is. No layer has free carriers. The defect has the lowest form that a search found near its site, from starts that were built by rule or proposed by learned potentials. It's named as it was built, and its bonds show what it became. Only a few of the added and near atoms have a hole. Most near ones were picked for a bond to an added atom or for the largest change of their potential in our DFT code, so they aren't typical. Each charge has the spin that a search for lower electronic states found in our DFT code, and keeps it with the hole. Of the charges that stayed at the defect, those given are up to three that HSE06 has lowest as the Fermi level crosses the upper half of the gap of amorphous In₂O₃, with the one at its top, and the neutral one of a bare O vacancy. None under −4 was tried, and those over +4 only for some impurities and added protons. The defect's own images are removed by that model too, with static permittivities, and its cell is lined up with the clean stack at the far atoms. The PAW files are H, Hf_sv_GW, In_d and O. VASP's warning from BRMIX comes once, as a charged cell's run starts from neutral atoms' densities, and is harmless there. Where mixing didn't settle, a run went on by direct minimisation, and any error from FEXCP is that first try's.", "known_errors": "Against measurements, this study's HSE06 values (r²SCAN's at metals) were off on average by 0.32 eV (28.4%) in 55 shifts of atoms at interfaces or defects (with the right sign in 50 of the 51 of 0.3 eV or more), 0.33 eV (12.1%) in 16 shifts between layers (with the right sign in 16 of the 16 of 0.3 eV or more) and 0.42 eV (42% of a typical shift of 1 eV) in 38 lines counted from another element's or from a metal's Fermi level. Our marks are 25% with nine right signs in ten for each of the first two groups, and 0.5 eV for the third. By those, the first misses. Without GeO₂'s values, whose miss led us to change Ge's PAW file, the first group was 0.29 eV (26.6%) off, and the first misses. 49 more measured values have no calculated one. A measured peak's assignment to a bonding is itself often inferred, and some were measured on another shell, as Ga's and Ge's 3d. Of the shifts in the first two groups, O's 12 were 0.50 eV (32.1%) off; In's 2 were 0.20 eV (41%) off, too small. As a test of the frozen core, HSE06's shifts between gas molecules were set against all-electron ΔSCF in PySCF: O 1s was, on average over 15 shifts, 0.02 eV (1%) off; Hf 4f was, on average over 3 shifts, 0.29 eV (21%) too large; In 3d was, in one shift, within 0.01 eV (1%). In r²SCAN, a cell of twice the area moved six shifts in three clean stacks by up to 0.04 eV (4% of a shift of 1 eV), and a 4 × 4 mesh of k-points by up to 0.01. A shift between two layers includes this model's interface dipole. Its error can only be judged from the band offsets, which have the functional's own error too. Over this study's defects the size checks average 0.02, 0.03 and 0.07 eV at charges 0, ±1 and ±2 (about 9, 3 and 6% of the initial-state changes), though far-reaching forms have none. At ±3 and ±4, where few have one, the correction for the defect's images averages 0.4 eV (25%). No higher charge has one, so those are the least sure. ", "notes": ["With the defect in charge +4, the passivant has left the vacancy's neighbours, and bonds only to O237 and O226."], "conventions": "A shift is positive where the binding energy is higher, and counts from a layer's mean line in the clean stack: O 1s and In 3d from that of the amorphous In₂O₃ and Hf 4f from that of the amorphous HfO₂. A mean line is that of the layer's regular inner atoms, with their mean initial state and the mean screening of up to three of them. A shift's initial-state part is that of the core's Kohn–Sham level in the ground state, and its final-state part is the rest, which comes from how the hole is screened. Each binding energy is calculated as a difference from the same line in a gas, and put on an absolute scale by the measured O 1s at 539.9 eV in H₂O (as given in Huang, J. Chem. Theory Comput., 20, 7990, 2024). A shift uses no measured value. The valence edge of amorphous In₂O₃ is its bulk's, at the layer's middle in the clean stack, in each functional's own bands, and a crystal's includes spin–orbit coupling. Its distance from this cell's last filled level is our DFT code's, with r²SCAN's for PBEsol. A measurement from the Fermi level is higher by that level's height over the edge. An IAO charge is an atom's charge in our DFT code's intrinsic atomic orbitals, in HSE06, without the hole. Atoms keep their numbers in the clean stack. A depth counts from the plane that divides two layers, which an interface's own atoms can lie on either side of. Interface 1 is amorphous In₂O₃ under amorphous HfO₂. Interface 2 is amorphous In₂O₃ over amorphous HfO₂. Added atoms follow the last. A change is an atom's binding energy with the defect, less its own in the clean stack. Places in Å count from the defect's centre, with z across the layers. In the model of the images the defect is three Gaussian charges of either sign, at that centre and 4 Å above and below it, which add up to its own and are fitted to the far atoms' levels.", "mean_lines_of_the_clean_stack": [{"line": "In 3d", "layer": "amorphous In₂O₃", "inner_atoms": 30, "of_which_a_hole_counts_in_the_mean": 3, "shift_eV": "the zero", "In 3d binding energy from the valence edge of amorphous In₂O₃, less that of gaseous InCl₃ from the vacuum, eV": {"HSE06": -11.24, "r²SCAN": -10.57, "PBEsol": -10.33}, "standard_deviation_of_their_initial_state_shifts_in_PBEsol_eV": 0.19, "slope_of_the_layer's_initial_state_shifts_along_z_in_PBEsol_eV_per_nm": -0.18, "part of the line that is screening by the other layers, in the continuum model, eV": 0.0}, {"line": "O 1s", "layer": "amorphous In₂O₃", "inner_atoms": 43, "of_which_a_hole_counts_in_the_mean": 3, "shift_eV": "the zero", "O 1s binding energy from the valence edge of amorphous In₂O₃, eV": {"HSE06": 527.44, "r²SCAN": 528.15, "PBEsol": 528.51}, "standard_deviation_of_their_initial_state_shifts_in_PBEsol_eV": 0.33, "slope_of_the_layer's_initial_state_shifts_along_z_in_PBEsol_eV_per_nm": -0.18, "part of the line that is screening by the other layers, in the continuum model, eV": 0.0}, {"line": "Hf 4f", "layer": "amorphous HfO₂", "inner_atoms": 21, "of_which_a_hole_counts_in_the_mean": 3, "shift_eV": "the zero", "Hf 4f binding energy from the valence edge of amorphous In₂O₃, less that of gaseous HfF₄ from the vacuum, eV": {"HSE06": -11.4, "r²SCAN": -10.61, "PBEsol": -10.35}, "standard_deviation_of_their_initial_state_shifts_in_PBEsol_eV": 0.19, "slope_of_the_layer's_initial_state_shifts_along_z_in_PBEsol_eV_per_nm": 0.0, "part of the line that is screening by the other layers, in the continuum model, eV": 0.0}, {"line": "O 1s", "layer": "amorphous HfO₂", "inner_atoms": 40, "of_which_a_hole_counts_in_the_mean": 3, "shift_eV": {"HSE06": 0.18, "r²SCAN": 0.19, "PBEsol": 0.23}, "O 1s binding energy from the valence edge of amorphous In₂O₃, eV": {"HSE06": 527.63, "r²SCAN": 528.35, "PBEsol": 528.74}, "standard_deviation_of_their_initial_state_shifts_in_PBEsol_eV": 0.23, "slope_of_the_layer's_initial_state_shifts_along_z_in_PBEsol_eV_per_nm": 0.0, "part of the line that is screening by the other layers, in the continuum model, eV": 0.0}], "the_same_atoms_in_the_clean_stack": [{"atom": "O237", "place": "0.6 Å into the amorphous In₂O₃ from interface 1", "bonds_angstrom": {"In31": 2.051, "Hf139": 2.072, "In3": 2.075}, "bond_angles_degrees": [104, 116, 134], "iao_charge": -0.8, "O 1s shift, eV": {"HSE06": -0.17, "r²SCAN": -0.16, "PBEsol": -0.13}, "parts_of_PBEsol's_shift_eV": {"initial_state": -0.38, "final_state": 0.25}}, {"atom": "O226", "place": "5.6 Å into the amorphous In₂O₃ from interface 1", "bonds_angstrom": {"In34": 2.05, "In39": 2.062, "In46": 2.217}, "bond_angles_degrees": [105, 107, 132], "iao_charge": -0.82, "O 1s shift, eV": {"HSE06": -0.49, "r²SCAN": -0.48, "PBEsol": -0.47}, "parts_of_PBEsol's_shift_eV": {"initial_state": -0.48, "final_state": 0.01}}, {"atom": "Hf139", "place": "0.6 Å into the amorphous HfO₂ from interface 1", "bonds_angstrom": {"O197": 2.016, "O237": 2.072, "O107": 2.103, "O113": 2.15, "O243": 2.191, "O224": 2.245}, "iao_charge": 1.65, "Hf 4f shift, eV": {"HSE06": -0.08, "r²SCAN": -0.1, "PBEsol": -0.09}, "parts_of_PBEsol's_shift_eV": {"initial_state": -0.04, "final_state": -0.05}}, {"atom": "In21", "place": "2.2 Å into the amorphous In₂O₃ from interface 1", "bonds_angstrom": {"O220": 2.128, "O225": 2.138, "O130": 2.149, "O104": 2.187, "O89": 2.208, "O113": 2.329}, "iao_charge": 1.2, "In 3d shift, eV": {"HSE06": -0.54, "r²SCAN": -0.51, "PBEsol": -0.45}, "parts_of_PBEsol's_shift_eV": {"initial_state": -0.48, "final_state": 0.03}}], "with_the_defect": [{"charge": "+4", "net_spin_moment_mu_B": 0, "Fermi levels at which our DFT code's HSE06 has it lowest of the charges that stayed at the defect, in eV over the valence edge of amorphous In₂O₃ where that layer comes nearest, in a gap of 2.04 eV": [0.0, 2.04], "place": "2.1 Å into the amorphous In₂O₃ from interface 1", "new_bonds_angstrom": {"In2–O216": 2.46, "In13–O174": 2.38, "Hf139–O250": 2.25, "O226–H252": 0.97, "O237–H251": 0.97}, "broken_bonds_angstrom": {"In46–O226": 2.58}, "atoms_with_a_hole": [{"atom": "O237", "which": "bonded to the added H", "place": "0.7 Å into the amorphous In₂O₃ from interface 1", "bonds_angstrom": {"H251": 0.966, "In31": 2.134, "In3": 2.181, "Hf139": 2.492}, "iao_charge": -0.74, "O 1s shift, eV": {"HSE06": 2.92, "r²SCAN": 2.86, "PBEsol": 2.63}, "parts_of_PBEsol's_shift_eV": {"initial_state": 1.72, "final_state": 0.91}, "change_eV": {"HSE06": 3.08, "r²SCAN": 3.01, "PBEsol": 2.77}, "parts_of_PBEsol's_change_eV": {"initial_state": 2.1, "final_state": 0.67}}, {"atom": "O226", "which": "bonded to the added H", "place": "5.6 Å into the amorphous In₂O₃ from interface 1", "bonds_angstrom": {"H252": 0.967, "In39": 2.172, "In34": 2.182}, "bond_angles_degrees": [106, 110, 131], "iao_charge": -0.72, "O 1s shift, eV": {"HSE06": 2.63, "r²SCAN": 2.58, "PBEsol": 2.33}, "parts_of_PBEsol's_shift_eV": {"initial_state": 1.53, "final_state": 0.8}, "change_eV": {"HSE06": 3.12, "r²SCAN": 3.07, "PBEsol": 2.8}, "parts_of_PBEsol's_change_eV": {"initial_state": 2.02, "final_state": 0.78}}, {"atom": "Hf139", "which": "3.0 Å from the defect's centre", "place": "0.6 Å into the amorphous HfO₂ from interface 1", "bonds_angstrom": {"O197": 1.94, "O107": 2.015, "O243": 2.103, "O224": 2.128, "O250": 2.251, "O237": 2.492}, "iao_charge": 1.61, "Hf 4f shift, eV": {"HSE06": 1.03, "r²SCAN": 0.95, "PBEsol": 0.88}, "parts_of_PBEsol's_shift_eV": {"initial_state": 0.93, "final_state": -0.05}, "change_eV": {"HSE06": 1.11, "r²SCAN": 1.05, "PBEsol": 0.97}, "parts_of_PBEsol's_change_eV": {"initial_state": 0.97, "final_state": 0.0}}, {"atom": "In21", "which": "2.6 Å from the defect's centre", "place": "2.4 Å into the amorphous In₂O₃ from interface 1", "bonds_angstrom": {"O225": 2.087, "O104": 2.095, "O220": 2.119, "O130": 2.121, "O89": 2.187}, "iao_charge": 1.19, "In 3d shift, eV": {"HSE06": 0.4, "r²SCAN": 0.36, "PBEsol": 0.38}, "parts_of_PBEsol's_shift_eV": {"initial_state": 0.38, "final_state": 0.0}, "change_eV": {"HSE06": 0.93, "r²SCAN": 0.87, "PBEsol": 0.83}, "parts_of_PBEsol's_change_eV": {"initial_state": 0.86, "final_state": -0.03}}], "near_atoms_angstrom": {"O220": [-0.01, -0.5, -0.78], "In3": [-1.65, 0.59, -0.21], "O237": [-0.3, 1.34, 1.34], "H251": [0.36, 1.86, 0.88], "In21": [0.1, -2.58, -0.39], "O107": [2.29, 0.89, 1.03], "Hf139": [1.42, 0.14, 2.69], "H252": [-0.91, 0.06, -2.96], "O217": [-2.01, 1.92, -1.73], "O243": [-0.02, -1.02, 3.69], "O226": [-1.62, -0.22, -3.56], "O250": [2.61, -1.74, 2.41], "In31": [-1.14, 2.51, 2.91], "O89": [0.76, -3.89, 1.24], "O173": [0.16, 4.21, -0.64], "Hf156": [-1.19, -2.68, 3.46], "O191": [0.27, 4.04, 2.56], "In34": [-3.11, 1.38, -3.53], "Hf142": [1.98, -3.76, 2.88], "In39": [-0.77, -1.33, -5.22], "O55": [0.18, -4.14, 3.91]}, "PBEsol's initial-state changes of the near atoms' lines, with no hole, eV": {"O220 1s": 1.1, "In3 3d": 0.82, "O237 1s": 2.1, "In21 3d": 0.86, "O107 1s": 1.1, "Hf139 4f": 0.97, "O217 1s": 0.64, "O243 1s": 1.34, "O226 1s": 2.02, "O250 1s": 1.2, "In31 3d": 0.95, "O89 1s": 1.0, "O173 1s": 0.54, "Hf156 4f": 0.78, "O191 1s": 0.72, "In34 3d": 0.74, "Hf142 4f": 0.44, "In39 3d": 0.68, "O55 1s": 0.69}}], "agreement_of_the_functionals_on_the_changes": {"margin": 0.1, "all methods": {"on_each_atom's_sign": {"agree": 4, "disagree": 0}, "on_each_pair's_order": {"agree": 5, "disagree": 0, "too_close_to_tell": 1}}, "r²SCAN against HSE06": {"on_each_atom's_sign": {"agree": 4, "disagree": 0}, "on_each_pair's_order": {"agree": 5, "disagree": 0, "too_close_to_tell": 1}, "mean_difference": -0.06, "mean_absolute_difference_as_percent_of_the_mean_size": 2.9, "mean_absolute_difference_in_changes_between_atoms_as_percent_of_their_mean_size": 0.7}, "PBEsol against HSE06": {"on_each_atom's_sign": {"agree": 4, "disagree": 0}, "on_each_pair's_order": {"agree": 5, "disagree": 0, "too_close_to_tell": 1}, "mean_difference": -0.218, "mean_absolute_difference_as_percent_of_the_mean_size": 10.6, "mean_absolute_difference_in_changes_between_atoms_as_percent_of_their_mean_size": 9.7}}, "median minutes for one hole on 32 CPUs, with each functional starting from the last one's orbitals": {"PBEsol": 7.1, "r²SCAN": 6.0, "HSE06": 47.9}, "run_times": ["single points of the ground state in VASP, in PBEsol, then r²SCAN, then HSE06, 2 runs (250 to 251 atoms): 4,957 to 5,332 s each on 32 vCPUs (Intel Xeon).", "single points with a core hole in VASP, in PBEsol, then r²SCAN, then HSE06, 20 runs (250 to 251 atoms): 2,867 to 7,631 s each on 32 vCPUs (AMD EPYC, Intel Xeon)."]}